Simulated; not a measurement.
{"material": "amorphous B₀.₈Hf₀.₂O₁.₆ on GaN", "family": "amorphous insulators on GaN and silicon carbide", "design": {"channel": "GaN", "host": "B", "guest": "Hf", "share": 0.2, "nitrogen": 0}, "what": "one periodic stack of amorphous B₀.₈Hf₀.₂O₁.₆ and GaN(0001), with two interfaces", "formula": "Ga120Hf10B40H18N120O89", "method": "Quenched from the melt with the learned potential PET-MAD, and partly relaxed in r²SCAN with the channel's inner planes held. The barriers use this stack's line-up, HSE06 edges for the channel, and dielectric-dependent PBE0 edges for the vibrating glass. The channel is two mirrored halves, whose backs are capped with hydrogen and face each other across a gap.", "check_against_measurements": {"summary": "Barriers for holes were compared with 18 photoemission values from three groups, mostly of simple oxides on GaN. A change of insulator within one group's values was 0.63 eV off, against 1.03 eV for predicting no change, but among the metal oxides alone it was hardly better than predicting no change. Barriers for electrons failed the same check (1.6 eV off, no better than no change), and oxynitrides, the interface's own dipole and the other properties are unchecked.", "properties": {"barrier for holes": {"bar": "missed, with an error in a change of 0.63 eV, where 0.5 was allowed and predicting no change gives 1.03", "least_change_taken_as_resolved": "0.65 eV"}}, "failed": {"barrier for electrons": "an error in a change of 1.63 eV, against a bar of 0.50 and 1.60 for predicting no change"}}, "known_limit": "Against 12 measured cases on GaN and SiC, ten of this method's conduction edges were within about 0.8 eV, as often high as low. MgO's was about 3 eV too low, and that of an oxide of Al and Ti 1.5 eV too high. So a change in the barrier for electrons between insulators was no better than predicting none.", "caveats": ["By our own rule, a cell is partly crystallised if its cations' strongest Bragg peak is over half a perfect crystal's. Glassy ones have 0.15 to 0.4 of it, and some lie between.", "The hybrid's gaps of these glasses can miss those of real films by about 2 eV either way. Silica's is 9.9 eV against a measured 8.9 (Afanas'ev and Stesmans, 2000), and MgO's barriers on GaN are 2.3 eV for holes and 0.1 for electrons, against a measured 1.2 and 2.8 (Supardan and colleagues, 2019)."], "quench_ps": 13.8, "partly_crystallised": false, "strongest_bragg_peak_of_the_cations": 0.144, "barriers_ev": {"electrons": 4.376, "holes": 1.507}, "r2scan_gap_at_one_k_point_ev": 1.696, "largest_force_left_ev_angstrom": 0.044, "structure_from_learned_potential": {"lattice_angstrom": [[9.567, 5.524, 0.0], [-9.567, 5.524, 0.0], [0.0, 0.0, 50.341]], "sites_fractional": [["Ga", 0.0017, 0.498, 0.5558], ["Ga", 0.1638, 0.8291, 0.5591], ["Ga", 0.9988, 0.9984, 0.5582], ["Ga", 0.1706, 0.3363, 0.5574], ["Ga", 0.3355, 0.6681, 0.5553], ["Ga", 0.3285, 0.1626, 0.5586], ["Ga", 0.4994, 0.4979, 0.5539], ["Ga", 0.6655, 0.8324, 0.5571], ["Ga", 0.4983, 0.9986, 0.5576], ["Ga", 0.6653, 0.3297, 0.5581], ["Ga", 0.8231, 0.6628, 0.5588], ["Ga", 0.8378, 0.1676, 0.5554], ["N", 0.1671, 0.6656, 0.5443], ["N", 0.33, 0.9968, 0.5453], ["N", 0.1644, 0.1662, 0.5452], ["N", 0.3345, 0.5015, 0.5428], ["N", 0.5005, 0.8344, 0.5442], ["N", 0.4977, 0.3289, 0.5454], ["N", 0.6637, 0.666, 0.5425], ["N", 0.8322, 0.998, 0.5447], ["N", 0.666, 0.1638, 0.5446], ["N", 0.8313, 0.4988, 0.5457], ["N", 0.9959, 0.828, 0.5462], ["N", 0.0052, 0.3336, 0.5432], ["Ga", 0.1667, 0.667, 0.5056], ["Ga", 0.3326, 0.9993, 0.5064], ["Ga", 0.1662, 0.1666, 0.5063], ["Ga", 0.333, 0.5001, 0.5048], ["Ga", 0.5007, 0.8338, 0.5056], ["Ga", 0.4995, 0.3319, 0.506], ["Ga", 0.667, 0.6672, 0.5049], ["Ga", 0.8333, 0.9993, 0.5059], ["Ga", 0.6662, 0.166, 0.5059], ["Ga", 0.8326, 0.5002, 0.5064], ["Ga", 0.9993, 0.8322, 0.5068], ["Ga", 0.0014, 0.3335, 0.5052], ["N", 0.0, 0.5, 0.493], ["N", 0.1667, 0.8333, 0.493], ["N", 0.0, 0.0, 0.493], ["N", 0.1667, 0.3333, 0.493], ["N", 0.3333, 0.6667, 0.493], ["N", 0.3333, 0.1667, 0.493], ["N", 0.5, 0.5, 0.493], ["N", 0.6667, 0.8333, 0.493], ["N", 0.5, 0.0, 0.493], ["N", 0.6667, 0.3333, 0.493], ["N", 0.8333, 0.6667, 0.493], ["N", 0.8333, 0.1667, 0.493], ["Ga", 0.0, 0.5, 0.4542], ["Ga", 0.1667, 0.8333, 0.4542], ["Ga", 0.0, 0.0, 0.4542], ["Ga", 0.1667, 0.3333, 0.4542], ["Ga", 0.3333, 0.6667, 0.4542], ["Ga", 0.3333, 0.1667, 0.4542], ["Ga", 0.5, 0.5, 0.4542], ["Ga", 0.6667, 0.8333, 0.4542], ["Ga", 0.5, 0.0, 0.4542], ["Ga", 0.6667, 0.3333, 0.4542], ["Ga", 0.8333, 0.6667, 0.4542], ["Ga", 0.8333, 0.1667, 0.4542], ["N", 0.1667, 0.6667, 0.4415], ["N", 0.3333, 1.0, 0.4415], ["N", 0.1667, 0.1667, 0.4415], ["N", 0.3333, 0.5, 0.4415], ["N", 0.5, 0.8333, 0.4415], ["N", 0.5, 0.3333, 0.4415], ["N", 0.6667, 0.6667, 0.4415], ["N", 0.8333, 1.0, 0.4415], ["N", 0.6667, 0.1667, 0.4415], ["N", 0.8333, 0.5, 0.4415], ["N", 0.0, 0.8333, 0.4415], ["N", 1.0, 0.3333, 0.4415], ["Ga", 0.1667, 0.6667, 0.4026], ["Ga", 0.3333, 1.0, 0.4026], ["Ga", 0.1667, 0.1667, 0.4026], ["Ga", 0.3333, 0.5, 0.4026], ["Ga", 0.5, 0.8333, 0.4026], ["Ga", 0.5, 0.3333, 0.4026], ["Ga", 0.6667, 0.6667, 0.4026], ["Ga", 0.8333, 1.0, 0.4026], ["Ga", 0.6667, 0.1667, 0.4026], ["Ga", 0.8333, 0.5, 0.4026], ["Ga", 0.0, 0.8333, 0.4026], ["Ga", 1.0, 0.3333, 0.4026], ["N", 0.0, 0.5, 0.3899], ["N", 0.1667, 0.8333, 0.3899], ["N", 0.0, 0.0, 0.3899], ["N", 0.1667, 0.3333, 0.3899], ["N", 0.3333, 0.6667, 0.3899], ["N", 0.3333, 0.1667, 0.3899], ["N", 0.5, 0.5, 0.3899], ["N", 0.6667, 0.8333, 0.3899], ["N", 0.5, 0.0, 0.3899], ["N", 0.6667, 0.3333, 0.3899], ["N", 0.8333, 0.6667, 0.3899], ["N", 0.8333, 0.1667, 0.3899], ["Ga", 0.0, 0.5, 0.351], ["Ga", 0.1667, 0.8333, 0.351], ["Ga", 0.0, 0.0, 0.351], ["Ga", 0.1667, 0.3333, 0.351], ["Ga", 0.3333, 0.6667, 0.351], ["Ga", 0.3333, 0.1667, 0.351], ["Ga", 0.5, 0.5, 0.351], ["Ga", 0.6667, 0.8333, 0.351], ["Ga", 0.5, 0.0, 0.351], ["Ga", 0.6667, 0.3333, 0.351], ["Ga", 0.8333, 0.6667, 0.351], ["Ga", 0.8333, 0.1667, 0.351], ["N", 0.1667, 0.6667, 0.3383], ["N", 0.3333, 1.0, 0.3383], ["N", 0.1667, 0.1667, 0.3383], ["N", 0.3333, 0.5, 0.3383], ["N", 0.5, 0.8333, 0.3383], ["N", 0.5, 0.3333, 0.3383], ["N", 0.6667, 0.6667, 0.3383], ["N", 0.8333, 1.0, 0.3383], ["N", 0.6667, 0.1667, 0.3383], ["N", 0.8333, 0.5, 0.3383], ["N", 0.0, 0.8333, 0.3383], ["N", 1.0, 0.3333, 0.3383], ["H", 0.3333, 1.0, 0.318], ["H", 0.1667, 0.1667, 0.318], ["H", 0.3333, 0.5, 0.318], ["H", 0.5, 0.8333, 0.318], ["H", 0.6667, 0.6667, 0.318], ["H", 0.6667, 0.1667, 0.318], ["H", 0.8333, 0.5, 0.318], ["H", 0.0, 0.8333, 0.318], ["H", 1.0, 0.3333, 0.318], ["Ga", 0.0014, 0.5151, 0.0001], ["Ga", 0.1531, 0.8182, 0.0001], ["Ga", 0.0008, 0.9956, 0.0], ["Ga", 0.1642, 0.3324, 0.0064], ["Ga", 0.3328, 0.6672, 0.0009], ["Ga", 0.3286, 0.1643, 0.9984], ["Ga", 0.5009, 0.4995, 0.001], ["Ga", 0.6632, 0.8296, 0.9988], ["Ga", 0.502, 0.0024, 0.9988], ["Ga", 0.6645, 0.3283, 0.9998], ["Ga", 0.8273, 0.6628, 0.003], ["Ga", 0.8279, 0.1653, 0.9987], ["N", 0.1694, 0.6663, 0.0148], ["N", 0.3244, 0.9926, 0.01], ["N", 0.1632, 0.1656, 0.0138], ["N", 0.3329, 0.498, 0.0132], ["N", 0.4994, 0.8341, 0.0121], ["N", 0.4962, 0.3296, 0.0118], ["N", 0.662, 0.6653, 0.0147], ["N", 0.8336, 0.999, 0.0109], ["N", 0.6653, 0.1649, 0.0147], ["N", 0.8298, 0.4966, 0.0132], ["N", 0.9953, 0.8282, 0.0136], ["N", 0.9987, 0.3396, 0.0104], ["Ga", 0.1673, 0.6669, 0.0526], ["Ga", 0.3328, 0.9988, 0.0504], ["Ga", 0.1666, 0.165, 0.0524], ["Ga", 0.3351, 0.5014, 0.0524], ["Ga", 0.501, 0.8346, 0.051], ["Ga", 0.5, 0.3326, 0.051], ["Ga", 0.666, 0.6672, 0.0524], ["Ga", 0.8329, 0.9996, 0.0505], ["Ga", 0.6663, 0.1663, 0.052], ["Ga", 0.8322, 0.4986, 0.0518], ["Ga", 0.9999, 0.8329, 0.0521], ["Ga", 0.9975, 0.3338, 0.0515], ["N", 0.0, 0.5, 0.0643], ["N", 0.1667, 0.8333, 0.0643], ["N", 0.0, 0.0, 0.0643], ["N", 0.1667, 0.3333, 0.0643], ["N", 0.3333, 0.6667, 0.0643], ["N", 0.3333, 0.1667, 0.0643], ["N", 0.5, 0.5, 0.0643], ["N", 0.6667, 0.8333, 0.0643], ["N", 0.5, 0.0, 0.0643], ["N", 0.6667, 0.3333, 0.0643], ["N", 0.8333, 0.6667, 0.0643], ["N", 0.8333, 0.1667, 0.0643], ["Ga", 0.0, 0.5, 0.1032], ["Ga", 0.1667, 0.8333, 0.1032], ["Ga", 0.0, 0.0, 0.1032], ["Ga", 0.1667, 0.3333, 0.1032], ["Ga", 0.3333, 0.6667, 0.1032], ["Ga", 0.3333, 0.1667, 0.1032], ["Ga", 0.5, 0.5, 0.1032], ["Ga", 0.6667, 0.8333, 0.1032], ["Ga", 0.5, 0.0, 0.1032], ["Ga", 0.6667, 0.3333, 0.1032], ["Ga", 0.8333, 0.6667, 0.1032], ["Ga", 0.8333, 0.1667, 0.1032], ["N", 0.1667, 0.6667, 0.1159], ["N", 0.3333, 1.0, 0.1159], ["N", 0.1667, 0.1667, 0.1159], ["N", 0.3333, 0.5, 0.1159], ["N", 0.5, 0.8333, 0.1159], ["N", 0.5, 0.3333, 0.1159], ["N", 0.6667, 0.6667, 0.1159], ["N", 0.8333, 1.0, 0.1159], ["N", 0.6667, 0.1667, 0.1159], ["N", 0.8333, 0.5, 0.1159], ["N", 0.0, 0.8333, 0.1159], ["N", 1.0, 0.3333, 0.1159], ["Ga", 0.1667, 0.6667, 0.1548], ["Ga", 0.3333, 1.0, 0.1548], ["Ga", 0.1667, 0.1667, 0.1548], ["Ga", 0.3333, 0.5, 0.1548], ["Ga", 0.5, 0.8333, 0.1548], ["Ga", 0.5, 0.3333, 0.1548], ["Ga", 0.6667, 0.6667, 0.1548], ["Ga", 0.8333, 1.0, 0.1548], ["Ga", 0.6667, 0.1667, 0.1548], ["Ga", 0.8333, 0.5, 0.1548], ["Ga", 0.0, 0.8333, 0.1548], ["Ga", 1.0, 0.3333, 0.1548], ["N", 0.0, 0.5, 0.1675], ["N", 0.1667, 0.8333, 0.1675], ["N", 0.0, 0.0, 0.1675], ["N", 0.1667, 0.3333, 0.1675], ["N", 0.3333, 0.6667, 0.1675], ["N", 0.3333, 0.1667, 0.1675], ["N", 0.5, 0.5, 0.1675], ["N", 0.6667, 0.8333, 0.1675], ["N", 0.5, 0.0, 0.1675], ["N", 0.6667, 0.3333, 0.1675], ["N", 0.8333, 0.6667, 0.1675], ["N", 0.8333, 0.1667, 0.1675], ["Ga", 0.0, 0.5, 0.2064], ["Ga", 0.1667, 0.8333, 0.2064], ["Ga", 0.0, 0.0, 0.2064], ["Ga", 0.1667, 0.3333, 0.2064], ["Ga", 0.3333, 0.6667, 0.2064], ["Ga", 0.3333, 0.1667, 0.2064], ["Ga", 0.5, 0.5, 0.2064], ["Ga", 0.6667, 0.8333, 0.2064], ["Ga", 0.5, 0.0, 0.2064], ["Ga", 0.6667, 0.3333, 0.2064], ["Ga", 0.8333, 0.6667, 0.2064], ["Ga", 0.8333, 0.1667, 0.2064], ["N", 0.1667, 0.6667, 0.2191], ["N", 0.3333, 1.0, 0.2191], ["N", 0.1667, 0.1667, 0.2191], ["N", 0.3333, 0.5, 0.2191], ["N", 0.5, 0.8333, 0.2191], ["N", 0.5, 0.3333, 0.2191], ["N", 0.6667, 0.6667, 0.2191], ["N", 0.8333, 1.0, 0.2191], ["N", 0.6667, 0.1667, 0.2191], ["N", 0.8333, 0.5, 0.2191], ["N", 0.0, 0.8333, 0.2191], ["N", 1.0, 0.3333, 0.2191], ["H", 0.3333, 1.0, 0.2393], ["H", 0.1667, 0.1667, 0.2393], ["H", 0.3333, 0.5, 0.2393], ["H", 0.5, 0.8333, 0.2393], ["H", 0.6667, 0.6667, 0.2393], ["H", 0.6667, 0.1667, 0.2393], ["H", 0.8333, 0.5, 0.2393], ["H", 0.0, 0.8333, 0.2393], ["H", 1.0, 0.3333, 0.2393], ["O", 0.2925, 0.1803, 0.9635], ["O", 0.3051, 0.4568, 0.7634], ["B", 0.0475, 0.7695, 0.6583], ["B", 0.6332, 0.6578, 0.5943], ["O", 0.6934, 0.0633, 0.8055], ["B", 0.049, 0.3853, 0.735], ["B", 0.9096, 0.885, 0.6628], ["O", 0.5107, 0.6744, 0.7445], ["O", 0.6294, 0.9077, 0.7304], ["B", 0.6803, 0.2393, 0.6135], ["B", 0.5059, 0.9921, 0.6181], ["B", 0.9816, 0.5643, 0.7294], ["O", 0.5663, 0.6577, 0.8732], ["B", 0.0062, 0.9853, 0.6186], ["O", 0.2624, 0.6358, 0.8191], ["B", 0.0054, 0.2675, 0.6933], ["B", 0.4391, 0.0589, 0.7954], ["O", 0.9613, 0.1312, 0.6856], ["O", 0.6887, 0.6463, 0.9294], ["O", 0.0722, 0.5145, 0.7269], ["O", 0.7565, 0.2348, 0.8537], ["O", 0.999, 0.8447, 0.6731], ["O", 0.049, 0.6614, 0.8838], ["O", 0.1565, 0.7878, 0.5945], ["O", 0.1102, 0.043, 0.8225], ["O", 0.6734, 0.3013, 0.9644], ["B", 0.024, 0.6619, 0.9441], ["Hf", 0.9489, 0.4629, 0.6522], ["O", 0.4854, 0.824, 0.8324], ["O", 0.0719, 0.3047, 0.717], ["B", 0.8449, 0.3591, 0.8625], ["B", 0.359, 0.9581, 0.8784], ["O", 0.7274, 0.0951, 0.7608], ["O", 0.2392, 0.3867, 0.5923], ["O", 0.6125, 0.1172, 0.6266], ["O", 0.487, 0.5348, 0.593], ["O", 0.4656, 0.0754, 0.8221], ["B", 0.1486, 0.2501, 0.9212], ["B", 0.6936, 0.0501, 0.7349], ["O", 0.5102, 0.5344, 0.9639], ["O", 0.7687, 0.644, 0.9681], ["O", 0.8225, 0.3285, 0.6235], ["O", 0.9701, 0.9796, 0.5934], ["O", 0.9776, 0.3505, 0.6782], ["O", 0.7095, 0.6858, 0.8182], ["O", 0.897, 0.6173, 0.9316], ["B", 0.5975, 0.5711, 0.8069], ["O", 0.3464, 0.6352, 0.8617], ["O", 0.2008, 0.3657, 0.9363], ["O", 0.0631, 0.9716, 0.7234], ["O", 0.4934, 0.9958, 0.8741], ["O", 0.3346, 0.6362, 0.5941], ["B", 0.1634, 0.0963, 0.9534], ["O", 0.4648, 0.5362, 0.8156], ["O", 0.0362, 0.6614, 0.9718], ["O", 0.4961, 0.0176, 0.7771], ["O", 0.9763, 0.3722, 0.8748], ["B", 0.2039, 0.0358, 0.7211], ["B", 0.3724, 0.7018, 0.8371], ["O", 0.2973, 0.0287, 0.8678], ["O", 0.1311, 0.0983, 0.7761], ["O", 0.732, 0.6201, 0.5919], ["O", 0.8627, 0.4967, 0.7445], ["O", 0.2848, 0.0848, 0.744], ["O", 0.137, 0.0531, 0.6295], ["O", 0.402, 0.629, 0.9062], ["B", 0.6467, 0.6639, 0.9563], ["O", 0.6201, 0.4988, 0.7878], ["O", 0.8694, 0.7069, 0.8692], ["O", 0.9499, 0.6434, 0.6504], ["O", 0.8652, 0.2054, 0.5911], ["Hf", 0.2528, 0.7352, 0.6194], ["B", 0.904, 0.3336, 0.6], ["B", 0.4418, 0.6445, 0.8801], ["Hf", 0.8157, 0.577, 0.7749], ["O", 0.3051, 0.1403, 0.5938], ["O", 0.2685, 0.0436, 0.6978], ["B", 0.9503, 0.4894, 0.8038], ["Hf", 0.3567, 0.0179, 0.6665], ["Hf", 0.366, 0.553, 0.9412], ["O", 0.5376, 0.0816, 0.6836], ["O", 0.4222, 0.9016, 0.6379], ["O", 0.2799, 0.8459, 0.8948], ["O", 0.1379, 0.7119, 0.9286], ["B", 0.1808, 0.4957, 0.818], ["O", 0.9952, 0.3292, 0.7587], ["O", 0.1322, 0.1268, 0.928], ["O", 0.6458, 0.7846, 0.5927], ["O", 0.2995, 0.6366, 0.9656], ["O", 0.6466, 0.7842, 0.9635], ["O", 0.0383, 0.4362, 0.812], ["O", 0.2216, 0.4012, 0.8246], ["B", 0.7485, 0.5119, 0.6857], ["O", 0.801, 0.1799, 0.9635], ["O", 0.5493, 0.0501, 0.9643], ["B", 0.8328, 0.0228, 0.681], ["Hf", 0.8808, 0.2292, 0.7887], ["O", 0.8991, 0.9173, 0.6376], ["B", 0.6157, 0.9995, 0.7816], ["O", 0.8226, 0.3802, 0.7966], ["B", 0.6731, 0.1759, 0.9621], ["O", 0.8253, 0.8912, 0.6827], ["O", 0.9923, 0.4635, 0.5918], ["B", 0.0718, 0.0924, 0.801], ["O", 0.7535, 0.9499, 0.8564], ["B", 0.1523, 0.7425, 0.9013], ["B", 0.4059, 0.5627, 0.7548], ["O", 0.3699, 0.3121, 0.8354], ["B", 0.6549, 0.0846, 0.6902], ["O", 0.3711, 0.1457, 0.6388], ["B", 0.3536, 0.416, 0.8246], ["O", 0.1426, 0.5644, 0.6397], ["O", 0.0572, 0.9856, 0.9663], ["O", 0.0117, 0.6845, 0.716], ["O", 0.5788, 0.8565, 0.7764], ["O", 0.9768, 0.6209, 0.8002], ["B", 0.3479, 0.516, 0.5947], ["O", 0.7184, 0.1398, 0.7149], ["O", 0.4686, 0.9465, 0.593], ["Hf", 0.3044, 0.1134, 0.8335], ["O", 0.3277, 0.0859, 0.7902], ["Hf", 0.6243, 0.0189, 0.8447], ["Hf", 0.9067, 0.7856, 0.717], ["B", 0.244, 0.0887, 0.769], ["B", 0.2721, 0.1169, 0.6194], ["B", 0.7914, 0.6318, 0.9409], ["O", 0.7368, 0.6075, 0.6969], ["O", 0.9789, 0.1372, 0.8031], ["O", 0.101, 0.2569, 0.8948], ["B", 0.574, 0.8154, 0.7513], ["O", 0.7627, 0.4156, 0.6755], ["O", 0.8438, 0.4811, 0.8631], ["O", 0.1864, 0.8261, 0.6537], ["O", 0.8424, 0.7375, 0.7537], ["Hf", 0.739, 0.7666, 0.8542], ["B", 0.0367, 0.3123, 0.8842], ["O", 0.716, 0.0274, 0.6749], ["O", 0.6359, 0.2842, 0.5935], ["B", 0.9216, 0.6205, 0.8723]]}, "structure_after_r2scan": {"lattice_angstrom": [[9.567, 5.524, 0.0], [-9.567, 5.524, 0.0], [0.0, 0.0, 50.341]], "sites_fractional": [["Ga", 0.0045, 0.5008, 0.5555], ["Ga", 0.1665, 0.8315, 0.5591], ["Ga", 0.0007, 0.0006, 0.558], ["Ga", 0.1729, 0.3389, 0.5575], ["Ga", 0.3364, 0.6702, 0.5557], ["Ga", 0.3309, 0.1649, 0.559], ["Ga", 0.5012, 0.5002, 0.5543], ["Ga", 0.6672, 0.8348, 0.5571], ["Ga", 0.5005, 0.0009, 0.5581], ["Ga", 0.6674, 0.3324, 0.5583], ["Ga", 0.8254, 0.6643, 0.5588], ["Ga", 0.8403, 0.1714, 0.5561], ["N", 0.1695, 0.6684, 0.5442], ["N", 0.3328, 0.9996, 0.5455], ["N", 0.1673, 0.1687, 0.5453], ["N", 0.3369, 0.5043, 0.5429], ["N", 0.5017, 0.8363, 0.5444], ["N", 0.5, 0.3316, 0.5455], ["N", 0.6655, 0.668, 0.5426], ["N", 0.8339, 0.0011, 0.5449], ["N", 0.668, 0.1663, 0.545], ["N", 0.8336, 0.5009, 0.5456], ["N", 0.998, 0.8302, 0.5463], ["N", 0.0075, 0.3356, 0.5431], ["Ga", 0.1672, 0.6674, 0.5057], ["Ga", 0.3331, 0.9997, 0.5066], ["Ga", 0.1668, 0.1672, 0.5064], ["Ga", 0.3332, 0.5005, 0.505], ["Ga", 0.5006, 0.834, 0.5058], ["Ga", 0.4998, 0.3323, 0.5062], ["Ga", 0.6671, 0.6674, 0.505], ["Ga", 0.8334, 0.0, 0.5061], ["Ga", 0.6664, 0.1662, 0.5062], ["Ga", 0.8328, 0.5005, 0.5064], ["Ga", 0.9996, 0.8324, 0.5069], ["Ga", 0.0016, 0.3336, 0.5052], ["N", 0.0, 0.5, 0.493], ["N", 0.1667, 0.8333, 0.493], ["N", 0.0, 0.0, 0.493], ["N", 0.1667, 0.3333, 0.493], ["N", 0.3333, 0.6667, 0.493], ["N", 0.3333, 0.1667, 0.493], ["N", 0.5, 0.5, 0.493], ["N", 0.6667, 0.8333, 0.493], ["N", 0.5, 0.0, 0.493], ["N", 0.6667, 0.3333, 0.493], ["N", 0.8333, 0.6667, 0.493], ["N", 0.8333, 0.1667, 0.493], ["Ga", 0.0, 0.5, 0.4542], ["Ga", 0.1667, 0.8333, 0.4542], ["Ga", 0.0, 0.0, 0.4542], ["Ga", 0.1667, 0.3333, 0.4542], ["Ga", 0.3333, 0.6667, 0.4542], ["Ga", 0.3333, 0.1667, 0.4542], ["Ga", 0.5, 0.5, 0.4542], ["Ga", 0.6667, 0.8333, 0.4542], ["Ga", 0.5, 0.0, 0.4542], ["Ga", 0.6667, 0.3333, 0.4542], ["Ga", 0.8333, 0.6667, 0.4542], ["Ga", 0.8333, 0.1667, 0.4542], ["N", 0.1667, 0.6667, 0.4415], ["N", 0.3333, 1.0, 0.4415], ["N", 0.1667, 0.1667, 0.4415], ["N", 0.3333, 0.5, 0.4415], ["N", 0.5, 0.8333, 0.4415], ["N", 0.5, 0.3333, 0.4415], ["N", 0.6667, 0.6667, 0.4415], ["N", 0.8333, 1.0, 0.4415], ["N", 0.6667, 0.1667, 0.4415], ["N", 0.8333, 0.5, 0.4415], ["N", 0.0, 0.8333, 0.4415], ["N", 1.0, 0.3333, 0.4415], ["Ga", 0.1667, 0.6667, 0.4026], ["Ga", 0.3333, 1.0, 0.4026], ["Ga", 0.1667, 0.1667, 0.4026], ["Ga", 0.3333, 0.5, 0.4026], ["Ga", 0.5, 0.8333, 0.4026], ["Ga", 0.5, 0.3333, 0.4026], ["Ga", 0.6667, 0.6667, 0.4026], ["Ga", 0.8333, 1.0, 0.4026], ["Ga", 0.6667, 0.1667, 0.4026], ["Ga", 0.8333, 0.5, 0.4026], ["Ga", 0.0, 0.8333, 0.4026], ["Ga", 1.0, 0.3333, 0.4026], ["N", 0.0, 0.5, 0.3899], ["N", 0.1667, 0.8333, 0.3899], ["N", 0.0, 0.0, 0.3899], ["N", 0.1667, 0.3333, 0.3899], ["N", 0.3333, 0.6667, 0.3899], ["N", 0.3333, 0.1667, 0.3899], ["N", 0.5, 0.5, 0.3899], ["N", 0.6667, 0.8333, 0.3899], ["N", 0.5, 0.0, 0.3899], ["N", 0.6667, 0.3333, 0.3899], ["N", 0.8333, 0.6667, 0.3899], ["N", 0.8333, 0.1667, 0.3899], ["Ga", 0.0, 0.5, 0.351], ["Ga", 0.1667, 0.8333, 0.351], ["Ga", 0.0, 0.0, 0.351], ["Ga", 0.1667, 0.3333, 0.351], ["Ga", 0.3333, 0.6667, 0.351], ["Ga", 0.3333, 0.1667, 0.351], ["Ga", 0.5, 0.5, 0.351], ["Ga", 0.6667, 0.8333, 0.351], ["Ga", 0.5, 0.0, 0.351], ["Ga", 0.6667, 0.3333, 0.351], ["Ga", 0.8333, 0.6667, 0.351], ["Ga", 0.8333, 0.1667, 0.351], ["N", 0.1667, 0.6667, 0.3383], ["N", 0.3333, 1.0, 0.3383], ["N", 0.1667, 0.1667, 0.3383], ["N", 0.3333, 0.5, 0.3383], ["N", 0.5, 0.8333, 0.3383], ["N", 0.5, 0.3333, 0.3383], ["N", 0.6667, 0.6667, 0.3383], ["N", 0.8333, 1.0, 0.3383], ["N", 0.6667, 0.1667, 0.3383], ["N", 0.8333, 0.5, 0.3383], ["N", 0.0, 0.8333, 0.3383], ["N", 1.0, 0.3333, 0.3383], ["H", 0.3333, 1.0, 0.318], ["H", 0.1667, 0.1667, 0.318], ["H", 0.3333, 0.5, 0.318], ["H", 0.5, 0.8333, 0.318], ["H", 0.6667, 0.6667, 0.318], ["H", 0.6667, 0.1667, 0.318], ["H", 0.8333, 0.5, 0.318], ["H", 0.0, 0.8333, 0.318], ["H", 1.0, 0.3333, 0.318], ["Ga", 0.0026, 0.5125, 0.0016], ["Ga", 0.1569, 0.8221, 0.9992], ["Ga", 0.0025, 0.9988, 0.9995], ["Ga", 0.168, 0.3345, 0.0056], ["Ga", 0.3332, 0.6704, 0.0011], ["Ga", 0.3292, 0.165, 0.998], ["Ga", 0.5031, 0.4984, 0.0005], ["Ga", 0.6611, 0.8278, 0.998], ["Ga", 0.5029, 0.004, 0.9985], ["Ga", 0.6661, 0.3291, 0.9993], ["Ga", 0.8334, 0.6684, 0.0027], ["Ga", 0.8284, 0.1641, 0.9987], ["N", 0.1687, 0.6668, 0.0148], ["N", 0.327, 0.9947, 0.0101], ["N", 0.1647, 0.1673, 0.0139], ["N", 0.336, 0.5009, 0.0127], ["N", 0.5015, 0.8364, 0.0122], ["N", 0.498, 0.3292, 0.0118], ["N", 0.6646, 0.6662, 0.0141], ["N", 0.8323, 0.997, 0.0106], ["N", 0.6672, 0.1665, 0.0146], ["N", 0.8319, 0.4995, 0.0126], ["N", 0.9996, 0.8337, 0.0136], ["N", 0.9999, 0.338, 0.0107], ["Ga", 0.1674, 0.6674, 0.0526], ["Ga", 0.3328, 0.999, 0.0502], ["Ga", 0.1666, 0.1651, 0.0523], ["Ga", 0.3354, 0.5016, 0.0521], ["Ga", 0.5016, 0.8353, 0.051], ["Ga", 0.4998, 0.3323, 0.0509], ["Ga", 0.6662, 0.6674, 0.052], ["Ga", 0.8326, 0.9989, 0.0503], ["Ga", 0.6662, 0.1664, 0.0519], ["Ga", 0.832, 0.4991, 0.0518], ["Ga", 0.0005, 0.8338, 0.0519], ["Ga", 0.998, 0.3333, 0.0516], ["N", 0.0, 0.5, 0.0643], ["N", 0.1667, 0.8333, 0.0643], ["N", 0.0, 0.0, 0.0643], ["N", 0.1667, 0.3333, 0.0643], ["N", 0.3333, 0.6667, 0.0643], ["N", 0.3333, 0.1667, 0.0643], ["N", 0.5, 0.5, 0.0643], ["N", 0.6667, 0.8333, 0.0643], ["N", 0.5, 0.0, 0.0643], ["N", 0.6667, 0.3333, 0.0643], ["N", 0.8333, 0.6667, 0.0643], ["N", 0.8333, 0.1667, 0.0643], ["Ga", 0.0, 0.5, 0.1032], ["Ga", 0.1667, 0.8333, 0.1032], ["Ga", 0.0, 0.0, 0.1032], ["Ga", 0.1667, 0.3333, 0.1032], ["Ga", 0.3333, 0.6667, 0.1032], ["Ga", 0.3333, 0.1667, 0.1032], ["Ga", 0.5, 0.5, 0.1032], ["Ga", 0.6667, 0.8333, 0.1032], ["Ga", 0.5, 0.0, 0.1032], ["Ga", 0.6667, 0.3333, 0.1032], ["Ga", 0.8333, 0.6667, 0.1032], ["Ga", 0.8333, 0.1667, 0.1032], ["N", 0.1667, 0.6667, 0.1159], ["N", 0.3333, 1.0, 0.1159], ["N", 0.1667, 0.1667, 0.1159], ["N", 0.3333, 0.5, 0.1159], ["N", 0.5, 0.8333, 0.1159], ["N", 0.5, 0.3333, 0.1159], ["N", 0.6667, 0.6667, 0.1159], ["N", 0.8333, 1.0, 0.1159], ["N", 0.6667, 0.1667, 0.1159], ["N", 0.8333, 0.5, 0.1159], ["N", 0.0, 0.8333, 0.1159], ["N", 1.0, 0.3333, 0.1159], ["Ga", 0.1667, 0.6667, 0.1548], ["Ga", 0.3333, 1.0, 0.1548], ["Ga", 0.1667, 0.1667, 0.1548], ["Ga", 0.3333, 0.5, 0.1548], ["Ga", 0.5, 0.8333, 0.1548], ["Ga", 0.5, 0.3333, 0.1548], ["Ga", 0.6667, 0.6667, 0.1548], ["Ga", 0.8333, 1.0, 0.1548], ["Ga", 0.6667, 0.1667, 0.1548], ["Ga", 0.8333, 0.5, 0.1548], ["Ga", 0.0, 0.8333, 0.1548], ["Ga", 1.0, 0.3333, 0.1548], ["N", 0.0, 0.5, 0.1675], ["N", 0.1667, 0.8333, 0.1675], ["N", 0.0, 0.0, 0.1675], ["N", 0.1667, 0.3333, 0.1675], ["N", 0.3333, 0.6667, 0.1675], ["N", 0.3333, 0.1667, 0.1675], ["N", 0.5, 0.5, 0.1675], ["N", 0.6667, 0.8333, 0.1675], ["N", 0.5, 0.0, 0.1675], ["N", 0.6667, 0.3333, 0.1675], ["N", 0.8333, 0.6667, 0.1675], ["N", 0.8333, 0.1667, 0.1675], ["Ga", 0.0, 0.5, 0.2064], ["Ga", 0.1667, 0.8333, 0.2064], ["Ga", 0.0, 0.0, 0.2064], ["Ga", 0.1667, 0.3333, 0.2064], ["Ga", 0.3333, 0.6667, 0.2064], ["Ga", 0.3333, 0.1667, 0.2064], ["Ga", 0.5, 0.5, 0.2064], ["Ga", 0.6667, 0.8333, 0.2064], ["Ga", 0.5, 0.0, 0.2064], ["Ga", 0.6667, 0.3333, 0.2064], ["Ga", 0.8333, 0.6667, 0.2064], ["Ga", 0.8333, 0.1667, 0.2064], ["N", 0.1667, 0.6667, 0.2191], ["N", 0.3333, 1.0, 0.2191], ["N", 0.1667, 0.1667, 0.2191], ["N", 0.3333, 0.5, 0.2191], ["N", 0.5, 0.8333, 0.2191], ["N", 0.5, 0.3333, 0.2191], ["N", 0.6667, 0.6667, 0.2191], ["N", 0.8333, 1.0, 0.2191], ["N", 0.6667, 0.1667, 0.2191], ["N", 0.8333, 0.5, 0.2191], ["N", 0.0, 0.8333, 0.2191], ["N", 1.0, 0.3333, 0.2191], ["H", 0.3333, 1.0, 0.2393], ["H", 0.1667, 0.1667, 0.2393], ["H", 0.3333, 0.5, 0.2393], ["H", 0.5, 0.8333, 0.2393], ["H", 0.6667, 0.6667, 0.2393], ["H", 0.6667, 0.1667, 0.2393], ["H", 0.8333, 0.5, 0.2393], ["H", 0.0, 0.8333, 0.2393], ["H", 1.0, 0.3333, 0.2393], ["O", 0.292, 0.185, 0.9637], ["O", 0.3566, 0.5225, 0.7694], ["B", 0.0648, 0.7907, 0.6584], ["B", 0.6371, 0.6625, 0.5946], ["O", 0.7496, 0.1481, 0.8081], ["B", 0.0676, 0.425, 0.7337], ["B", 0.9256, 0.9084, 0.6626], ["O", 0.5677, 0.7401, 0.7523], ["O", 0.6906, 0.9672, 0.7353], ["B", 0.6986, 0.2574, 0.6141], ["B", 0.5228, 0.0069, 0.6188], ["B", 0.998, 0.6006, 0.7281], ["O", 0.6166, 0.7496, 0.8771], ["B", 0.0199, 0.0102, 0.6185], ["O", 0.3179, 0.7179, 0.821], ["B", 0.0166, 0.2805, 0.6948], ["B", 0.4908, 0.1331, 0.7974], ["O", 0.9689, 0.1401, 0.6901], ["O", 0.6951, 0.6469, 0.9289], ["O", 0.0744, 0.5385, 0.7211], ["O", 0.8133, 0.3245, 0.8563], ["O", 0.0186, 0.8715, 0.6718], ["O", 0.1091, 0.7588, 0.8846], ["O", 0.1708, 0.7984, 0.5944], ["O", 0.1612, 0.1185, 0.824], ["O", 0.6829, 0.3048, 0.9642], ["B", 0.0529, 0.7194, 0.9438], ["Hf", 0.9663, 0.4802, 0.6539], ["O", 0.5338, 0.9129, 0.8357], ["O", 0.078, 0.3263, 0.7189], ["B", 0.9016, 0.4484, 0.8654], ["B", 0.4118, 0.0446, 0.8816], ["O", 0.7804, 0.1685, 0.7627], ["O", 0.2424, 0.393, 0.5921], ["O", 0.6302, 0.1333, 0.6265], ["O", 0.4901, 0.5397, 0.5931], ["O", 0.5218, 0.1606, 0.8239], ["B", 0.1759, 0.2948, 0.9227], ["B", 0.7422, 0.11, 0.7377], ["O", 0.5234, 0.5249, 0.9637], ["O", 0.7865, 0.6659, 0.9672], ["O", 0.8411, 0.3469, 0.6244], ["O", 0.9806, 0.9904, 0.5933], ["O", 0.9979, 0.3555, 0.6761], ["O", 0.76, 0.772, 0.823], ["O", 0.9263, 0.6603, 0.93], ["B", 0.6515, 0.6531, 0.8122], ["O", 0.395, 0.72, 0.8642], ["O", 0.2481, 0.4089, 0.9376], ["O", 0.0903, 0.0027, 0.724], ["O", 0.5478, 0.0868, 0.8775], ["O", 0.3398, 0.6433, 0.5943], ["B", 0.1615, 0.1154, 0.9531], ["O", 0.518, 0.6187, 0.8202], ["O", 0.0532, 0.6962, 0.9709], ["O", 0.55, 0.0912, 0.7796], ["O", 0.0319, 0.4589, 0.8784], ["B", 0.2302, 0.0567, 0.7229], ["B", 0.4234, 0.7877, 0.8397], ["O", 0.3447, 0.1059, 0.8693], ["O", 0.1693, 0.1453, 0.7767], ["O", 0.7361, 0.6256, 0.5918], ["O", 0.8913, 0.5429, 0.7461], ["O", 0.3124, 0.1075, 0.7458], ["O", 0.152, 0.0857, 0.6285], ["O", 0.4306, 0.6765, 0.9077], ["B", 0.6528, 0.6552, 0.9565], ["O", 0.6737, 0.5763, 0.7938], ["O", 0.9189, 0.7929, 0.8733], ["O", 0.9678, 0.6627, 0.6512], ["O", 0.8719, 0.2169, 0.5915], ["Hf", 0.2679, 0.7528, 0.6203], ["B", 0.9175, 0.3467, 0.6005], ["B", 0.4846, 0.7196, 0.8826], ["Hf", 0.8573, 0.6334, 0.7769], ["O", 0.3297, 0.1545, 0.5944], ["O", 0.2935, 0.0556, 0.6997], ["B", 0.007, 0.5694, 0.8049], ["Hf", 0.3786, 0.0362, 0.6675], ["Hf", 0.4082, 0.6032, 0.9426], ["O", 0.5646, 0.1184, 0.6839], ["O", 0.4414, 0.9189, 0.639], ["O", 0.3353, 0.9369, 0.8994], ["O", 0.1727, 0.8001, 0.9308], ["B", 0.2359, 0.5776, 0.8205], ["O", 0.046, 0.4047, 0.7599], ["O", 0.1352, 0.1623, 0.9291], ["O", 0.6498, 0.7893, 0.5926], ["O", 0.3118, 0.6626, 0.9656], ["O", 0.6262, 0.7668, 0.9624], ["O", 0.0945, 0.5172, 0.8134], ["O", 0.2742, 0.4827, 0.8281], ["B", 0.773, 0.5368, 0.6888], ["O", 0.8005, 0.1729, 0.9635], ["O", 0.5492, 0.0529, 0.9642], ["B", 0.8415, 0.0345, 0.6843], ["Hf", 0.9357, 0.3064, 0.7905], ["O", 0.9148, 0.9477, 0.638], ["B", 0.6713, 0.0773, 0.7848], ["O", 0.877, 0.459, 0.7987], ["B", 0.6759, 0.1758, 0.962], ["O", 0.8375, 0.9045, 0.6831], ["O", 0.0062, 0.474, 0.5913], ["B", 0.1206, 0.1589, 0.8015], ["O", 0.8064, 0.0401, 0.8591], ["B", 0.2035, 0.8348, 0.9037], ["B", 0.4601, 0.6294, 0.7621], ["O", 0.4203, 0.3889, 0.8374], ["B", 0.6762, 0.1153, 0.6926], ["O", 0.3814, 0.1592, 0.6401], ["B", 0.4055, 0.4963, 0.828], ["O", 0.1567, 0.5809, 0.6401], ["O", 0.0496, 0.0029, 0.9647], ["O", 0.0301, 0.721, 0.7147], ["O", 0.6373, 0.9339, 0.7815], ["O", 0.0325, 0.6995, 0.7997], ["B", 0.3511, 0.522, 0.595], ["O", 0.7448, 0.1834, 0.7162], ["O", 0.4818, 0.9569, 0.5939], ["Hf", 0.3555, 0.191, 0.835], ["O", 0.3747, 0.1521, 0.7916], ["Hf", 0.6762, 0.1079, 0.8475], ["Hf", 0.9265, 0.8222, 0.7169], ["B", 0.2812, 0.1324, 0.7704], ["B", 0.2877, 0.1361, 0.6198], ["B", 0.8111, 0.6551, 0.9396], ["O", 0.7562, 0.6325, 0.6984], ["O", 0.0346, 0.2123, 0.8027], ["O", 0.1271, 0.3124, 0.897], ["B", 0.634, 0.883, 0.7574], ["O", 0.7941, 0.4425, 0.6797], ["O", 0.9018, 0.571, 0.8656], ["O", 0.2043, 0.847, 0.6535], ["O", 0.8679, 0.7809, 0.7537], ["Hf", 0.7906, 0.8559, 0.8583], ["B", 0.0787, 0.3842, 0.8869], ["O", 0.724, 0.0386, 0.6793], ["O", 0.6572, 0.3054, 0.5942], ["B", 0.9759, 0.7099, 0.875]]}, "definitions": "The barrier for holes is the channel's valence edge less the insulator's, and that for electrons is the insulator's conduction edge less the channel's. By our own rule, the glass's valence edge passes over one filled level for every 20 anions, which in oxides usually puts it 0.2 to 0.7 eV under the highest, and with nitrogen can put it further. Its conduction edge passes over up to as many empty levels that are spread over fewer than ten atoms.", "run_times": ["r²SCAN and HSE06 on the channel's crystal (4 atoms): 11 s on 16 vCPUs (Intel Xeon).", "melt, quench and vibrations of the glass with PET-MAD, 6 runs (117 atoms): 2,475 to 3,810 s each on 4 vCPUs (AMD EPYC).", "r²SCAN relaxation of the glass in the DFT code, 6 runs (117 atoms): 193 to 796 s each on 16 vCPUs (AMD EPYC).", "levels of the glass in the DFT code, once with HSE06 and twice with dielectric-dependent PBE0, 6 runs (117 atoms): 282 to 565 s each on 16 vCPUs (AMD EPYC, Intel Xeon).", "melt and quench of the insulator on the channel with PET-MAD, 10 runs (307 atoms): 824 to 2,450 s each on 16 vCPUs (AMD EPYC, Intel Xeon).", "r²SCAN relaxation of the stack in the DFT code, 10 runs (397 atoms): 597 to 1,536 s each on 16 vCPUs (Intel Xeon)."]}